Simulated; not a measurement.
{"formula": "AgIrS2", "space_group": "P2_1/m", "property": "band gap", "method": {"name": "HSE06, without phonons or spin–orbit coupling, but for the values that name the coupling", "program": "dft", "known_error": "In our tests on nine compounds of Pd, Pt or Ir without moments, none an oxide, fluoride or chloride, HSE06 missed the measured gap by 0.3 eV on average, either way."}, "notes": ["In our tests on eight semiconductors of Ru or Ir, HSE06's gaps were 0.3 eV wider than measured on average, and r²SCAN's were the nearer in six.", "HSE06's band edges were sought on its k-mesh, at points where the ground state's bands lie at or near their edges, and where its own levels pointed to a narrower gap. So a place that symmetry doesn't fix is usually taken from those bands, and is only rough.", "The change that spin–orbit coupling makes to the gap is from HSE06 made self-consistent with it.", "Coordinates of k are in the reciprocal axes of the conventional cell."], "structure": {"cell": {"a": 6.188, "b": 3.571, "c": 7.393, "beta": 106.18}, "sites": [["Ag", "2e", 0.2234, 0.25, 0.0012], ["Ir", "2e", 0.7499, 0.25, 0.4969], ["S", "2e", 0.1352, 0.25, 0.6661], ["S", "2e", 0.3588, 0.25, 0.3362]], "relaxed_in": "r²SCAN", "starting_structure": "a calculated one from the Alexandria database"}, "values": {"band_gap_eV": 1.81, "gap_type": "indirect", "valence_top_at": "near k = (0.36, 0, 0.32)", "conduction_bottom_at": "near k = (0.31, 0.31, −0.4)", "least_direct_gap_eV": 2.1, "least_direct_gap_at": "near k = (0.48, 0, −0.14)", "band_gap_with_spin_orbit_eV": 1.82, "least_direct_gap_with_spin_orbit_eV": 2.1}, "ground_state": {"method": "r²SCAN", "program": "dft", "energy_above_hull_meV_per_atom": 0, "band_gap_eV": 1.06, "band_gap_with_spin_orbit_eV": 1.08, "magnetic_order": "none"}, "run_times": {"this_property": ["HSE06 single point with band energies, 2 runs (8 atoms): 10 s (30 k-points, bands at 3 k-points) and 25 s (96 k-points, bands at 10 k-points) on 16 vCPUs (AMD EPYC).", "HSE06+SOC single point with band energies (8 atoms, 30 k-points, bands at 3 k-points): 62 s on 16 vCPUs (AMD EPYC).", "Together these used 26 vCPU-minutes."]}}